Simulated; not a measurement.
{"property": "hyperfine couplings of a paramagnetic defect, as ESR and ENDOR would see them", "host": "silicon", "formula": "Si", "defect": "Ga on a site of Si next to an interstitial C", "symbol": "Ga_Si–C_i", "charge": 0, "spin_S": "1/2", "method": "Every coupling is calculated by DFT, and not measured, in the plane-wave PAW program VASP 6.6.1 (a patched build), with the tensors as in Szász, Hornos, Marsman and Gali (Phys. Rev. B 88, 075202). Each is under its method's name: the screened hybrid HSE06; DD-PBE0, an unscreened hybrid with a share of 1/ε∞ = 0.089 of exact exchange (with ε∞ from HSE06 in our DFT code); the meta-GGA r²SCAN; or the GGA PBEsol. With less exact exchange a trapped carrier tends to spread further. The cell has 216 sites, on r²SCAN's lattice from our DFT code, with the Γ point alone, a cutoff of 400 eV and the PAW files C, Ga_GW and Si_GW. The starting structure and the spin came from an earlier search over sites, shapes and spins, in r²SCAN and HSE06 in our DFT code. HSE06 relaxed it at that spin, aiming at forces under 0.05 eV/Å. Each method was then made self-consistent at that one structure and spin, from HSE06's orbitals. To show the one k-point's error, which is probably smaller in the hybrids, PBEsol was also run on a 2×2×2 Monkhorst–Pack mesh. The contact term includes VASP's perturbative term for the core's polarisation at C, which VASP finds with a GGA's potential in every method. It leaves out the frozen core's polarisation at Ga and Si. No quadrupole coupling is given for Ga, as the field gradient there depends too much on the PAW file or on spin–orbit coupling. The calculation is scalar-relativistic, with no spin–orbit coupling, and so has no g shift and no orbital term. It has no vibrations either. Nuclear spins, moments and abundances are from EasySpin's table, after Stone (IAEA INDC(NDS)-0658 and 0650).", "lab_check": "For nuclei other than transition-metal guests' own, the method passed its check against 73 measured couplings of 45 centres: HSE06's median error in a coupling's size was 7%, with 65 within 30%. DD-PBE0's was 7%, r²SCAN's 10% and PBEsol's 19%. HSE06's median error in 16 measured quadrupole couplings' sizes was 8%, and 58 of 71 centres had the point group of their source's model. Signs weren't checked, and many of the measured values were read from abstracts or from others' tables. Another 8 measured centres have no finished calculation.", "known_error": "In tests in HSE06 on a few centres, the largest coupling of the atom with the most spin changed by up to 7% in a cell twice as large (5 centres, in SiC, AlN, Si₃N₄ and HfO₂), by up to 3% with a higher cutoff and finer grids (9 centres), and by under 1% when relaxed further (10). In the first two of those tests, weaker couplings changed by up to 11% and 6%. All of those were at the Γ point. For five more centres in smaller cells of InGaZnO₄, In₂O₃ and ZnO, three of them at a mean-value point, the higher cutoff and finer grids changed none by over 4%. In narrower gaps the spin reaches further, and the errors are larger: for Se⁺ in Si, in PBEsol, 512 sites on a mesh changed the nearest Si's coupling by about 20%, and a weaker one by over a factor of two. Each PAW file was tested on a few small radicals or free ions, against all-electron X2C in PySCF in the same functional, with the coupling's operator by our own code. Each isotope below has VASP's error in a for the worst test with s-like spin, and for the worst with pure p or d spin, whose a comes from polarisation alone, where there was such a test. Those errors are percentages of the all-electron HSE06 value, and a positive one lies on the side away from zero. With p or d spin, much of r²SCAN's and PBEsol's difference from HSE06 in a is this error in the core's treatment, so b and the atoms' spins compare the functionals more fairly. The field gradients weren't tested in that way. Quadrupole couplings of B, Zn, Ga, Ge and In may be somewhat off. Searching 61 defects again, with three times the random moves, found a lower state at 7 of their 183 stable charges (4%).", "definitions": "Couplings are for H = S·A·I, with the state's whole spin S, and include the sign of the isotope's magnetic moment. The isotropic part a is the contact term. The axial part b is half of the dipolar principal value of largest size, so an axial tensor has a + 2b along its axis and a − b across it. At g = 2, 28.0 MHz splits a line by 1 mT. Vzz is the electric field gradient's principal value of largest size, and η is |Vxx − Vyy|/|Vzz|. In the methods other than HSE06, b and Vzz are from the principal values whose axes lie nearest to HSE06's. An atom's spin is the net spin, in electrons, of all the space that is nearer to it than to any other atom, so a vacancy's is shared among its neighbours. The parts by angular momentum are those within its PAW sphere, which misses much of a diffuse orbital and can take in some of a neighbour's. Places are in Å from the defect's middle. They and the axes are in the Cartesian frame of the primitive cell below. A small v is a vacancy.", "structure_in_HSE06": {"in_words": "One Ga lies 0.76 Å from a 4-fold site of Si, with 1 C at 1.92 Å and 4 Si at 2.32 to 2.96 Å. One C lies between the sites, with 2 Si at 1.82 Å and 1 Ga at 1.92 Å. Those two atoms are 1.92 Å apart.", "atoms_as_element_x_y_z_spin": ["Ga 0.00 0.00 0.96 0.00", "C 0.00 0.00 -0.96 0.62", "Si 1.24 -1.25 -1.42 0.01", "Si -1.25 1.24 -1.42 0.01", "Si 1.53 1.53 1.80 0.03", "Si -1.53 -1.53 1.80 0.03", "Si 2.78 0.03 -2.62 0.03", "Si 0.03 2.78 -2.62 0.03", "Si -0.04 -2.78 -2.62 0.03", "Si -2.78 -0.04 -2.62 0.03"]}, "spin_on_all_atoms_by_element": {"HSE06": {"C": 0.62, "Ga": 0.0, "Si": 0.39}, "DD-PBE0": {"C": 0.55, "Ga": 0.0, "Si": 0.45}, "r²SCAN": {"C": 0.61, "Ga": -0.01, "Si": 0.4}, "PBEsol": {"C": 0.44, "Ga": 0.0, "Si": 0.56}, "PBEsol on the mesh": {"C": 0.48, "Ga": 0.01, "Si": 0.51}}, "isotopes": {"¹³C": {"I": "1/2", "γ/2π_MHz/T": 10.708, "natural_abundance_percent": 1.07, "tests_on_radicals": {"with s-like spin": {"all_electron_a_in_HSE06_MHz": 288, "VASP's_error_percent": {"HSE06": 1, "r²SCAN": 9, "PBEsol": 5}}, "with pure p spin": {"all_electron_a_in_HSE06_MHz": 83.2, "VASP's_error_percent": {"HSE06": 5, "r²SCAN": 40, "PBEsol": 19}}, "VASP's_error_in_b_in_HSE06_percent": 3}}, "⁶⁹Ga": {"I": "3/2", "γ/2π_MHz/T": 10.248, "Q_barn": 0.171, "natural_abundance_percent": 60.108, "tests_on_radicals": {"with s-like spin": {"all_electron_a_in_HSE06_MHz": 1783, "VASP's_error_percent": {"HSE06": 1, "r²SCAN": -4, "PBEsol": 1}}, "with pure p spin": {"all_electron_a_in_HSE06_MHz": -310, "VASP's_error_percent": {"HSE06": 6, "r²SCAN": 39, "PBEsol": 2}}, "VASP's_error_in_b_in_HSE06_percent": 3}}, "²⁹Si": {"I": "1/2", "γ/2π_MHz/T": -8.465, "natural_abundance_percent": 4.6832, "tests_on_radicals": {"with s-like spin": {"all_electron_a_in_HSE06_MHz": -416, "VASP's_error_percent": {"HSE06": 1, "r²SCAN": -5, "PBEsol": 2}}, "with pure p spin": {"all_electron_a_in_HSE06_MHz": -145, "VASP's_error_percent": {"HSE06": 3, "r²SCAN": -15, "PBEsol": 8}}, "VASP's_error_in_b_in_HSE06_percent": -1}}}, "about_the_shells": "No symmetry was imposed on the runs. The approximate point group has those of the crystal's operations that keep the nearby atoms within 0.07 Å (0.2 Å in a flexible network, if its bonds match), and the main spins and their couplings within 15%, in HSE06 or on a mesh if one was run. Spins and tensors are averaged over it, since the supercell and its k-point often have less symmetry than the defect. Where they split like nuclei by more than that, the group found is too low. A shell is the nuclei of one element that lie about as far from the defect's middle and whose principal values match within about 5% of the largest, by symmetry or by chance. Its values are their mean, and its place, neighbours and axis are those of one of them. Only the defect's own atoms, those with the most spin and the most strongly coupled are given, and none that lies nearly as close to the defect's image in the next cell. The values are for one frozen structure, whose spin can be gathered on fewer atoms than ESR finds. A real centre that hops or tunnels between like distortions shows their average, and one on another of the host's sites may differ.", "approximate_point_group": "C2v", "shells": [{"nucleus": "¹³C", "count": 1, "role": "the defect's own and the one with the most spin in HSE06", "place_Å": "0.00 0.00 -0.96", "neighbours": "2 Si at 1.82 Å and 1 Ga at 1.92 Å", "spin_on_each_atom": {"HSE06": 0.62, "DD-PBE0": 0.552, "r²SCAN": 0.607, "PBEsol": 0.441, "PBEsol on the mesh": 0.48}, "spin_in_its_sphere_in_HSE06": {"s": 0.019, "p": 0.306}, "isotropic_a_MHz": {"HSE06": 64.3, "DD-PBE0": 49.8, "r²SCAN": 116, "PBEsol": 38.5, "PBEsol on the mesh": 42.4}, "core's_part_of_a_in_HSE06_MHz": -63.8, "axial_b_MHz": {"HSE06": 53.3, "DD-PBE0": 48.3, "r²SCAN": 54.1, "PBEsol": 37.6, "PBEsol on the mesh": 41.1}, "principal_values_in_HSE06_MHz": [171, 11.9, 10.1], "axis_of_b_in_HSE06": "0.71 0.71 0.00"}, {"nucleus": "⁶⁹Ga", "count": 1, "role": "the defect's own", "place_Å": "0.00 0.00 0.96", "from_the_nearest_atom_with_the_most_spin_Å": 1.92, "neighbours": "1 C at 1.92 Å and 2 Si at 2.32 Å", "spin_on_each_atom": {"HSE06": -0.004, "DD-PBE0": 0.001, "r²SCAN": -0.006, "PBEsol": 0.004, "PBEsol on the mesh": 0.007}, "spin_in_its_sphere_in_HSE06": {"s": -0.007, "p": -0.015, "d": 0.028}, "isotropic_a_MHz": {"HSE06": -101, "DD-PBE0": -80.6, "r²SCAN": -79.8, "PBEsol": -56.0, "PBEsol on the mesh": -65.0}, "axial_b_MHz": {"PBEsol": 1.33, "PBEsol on the mesh": 3.34}, "principal_values_in_HSE06_MHz": [-102, -102, -99.9], "axis_of_b_in_HSE06": "0.71 0.71 0.00"}, {"nucleus": "²⁹Si", "count": 2, "place_Å": "1.53 1.53 1.80", "from_the_nearest_atom_with_the_most_spin_Å": 3.51, "neighbours": "1 Ga at 2.32 Å and 3 Si at 2.33 to 2.34 Å", "spin_on_each_atom": {"HSE06": 0.035, "DD-PBE0": 0.036, "r²SCAN": 0.035, "PBEsol": 0.032, "PBEsol on the mesh": 0.041}, "spin_in_its_sphere_in_HSE06": {"s": 0.005, "p": 0.014}, "isotropic_a_MHz": {"HSE06": -39.6, "DD-PBE0": -40.0, "r²SCAN": -42.8, "PBEsol": -40.3, "PBEsol on the mesh": -39.3}, "axial_b_MHz": {"HSE06": -4.78, "DD-PBE0": -4.78, "r²SCAN": -4.57, "PBEsol": -3.91, "PBEsol on the mesh": -5.58}, "principal_values_in_HSE06_MHz": [-49.1, -34.9, -34.6], "axis_of_b_in_HSE06": "0.52 0.52 0.68"}, {"nucleus": "²⁹Si", "count": 4, "place_Å": "0.03 2.78 -2.62", "from_the_nearest_atom_with_the_most_spin_Å": 3.23, "neighbours": "4 Si at 2.33 to 2.36 Å", "spin_on_each_atom": {"HSE06": 0.033, "DD-PBE0": 0.034, "r²SCAN": 0.034, "PBEsol": 0.035, "PBEsol on the mesh": 0.033}, "spin_in_its_sphere_in_HSE06": {"s": 0.004, "p": 0.011, "d": 0.001}, "isotropic_a_MHz": {"HSE06": -35.9, "DD-PBE0": -33.5, "r²SCAN": -37.5, "PBEsol": -29.8, "PBEsol on the mesh": -29.3}, "axial_b_MHz": {"HSE06": -4.11, "DD-PBE0": -4.14, "r²SCAN": -4.19, "PBEsol": -4.1, "PBEsol on the mesh": -3.75}, "principal_values_in_HSE06_MHz": [-44.1, -32.3, -31.3], "axis_of_b_in_HSE06": "0.61 0.56 -0.57"}, {"nucleus": "²⁹Si", "count": 2, "place_Å": "-1.25 1.24 -1.42", "from_the_nearest_atom_with_the_most_spin_Å": 1.82, "neighbours": "1 C at 1.82 Å and 3 Si at 2.33 to 2.46 Å", "spin_on_each_atom": {"HSE06": 0.011, "DD-PBE0": 0.016, "r²SCAN": 0.006, "PBEsol": 0.022, "PBEsol on the mesh": 0.021}, "spin_in_its_sphere_in_HSE06": {"s": -0.004, "p": -0.012, "d": 0.013}, "isotropic_a_MHz": {"HSE06": 33.2, "DD-PBE0": 26.2, "r²SCAN": 32.6, "PBEsol": 18.0, "PBEsol on the mesh": 18.6}, "axial_b_MHz": {"HSE06": -0.65, "DD-PBE0": -0.29, "r²SCAN": -0.82, "PBEsol": 0.15, "PBEsol on the mesh": 0.06}, "principal_values_in_HSE06_MHz": [34.3, 33.3, 31.9], "axis_of_b_in_HSE06": "-0.37 0.37 0.86"}, {"nucleus": "²⁹Si", "count": 4, "place_Å": "4.12 -1.37 -3.93", "from_the_nearest_atom_with_the_most_spin_Å": 5.25, "neighbours": "4 Si at 2.34 to 2.36 Å", "spin_on_each_atom": {"HSE06": 0.012, "DD-PBE0": 0.013, "r²SCAN": 0.013, "PBEsol": 0.013, "PBEsol on the mesh": 0.014}, "spin_in_its_sphere_in_HSE06": {"s": 0.001, "p": 0.004}, "isotropic_a_MHz": {"HSE06": -12.1, "DD-PBE0": -13.0, "r²SCAN": -13.6, "PBEsol": -13.8, "PBEsol on the mesh": -12.3}, "axial_b_MHz": {"HSE06": -1.44, "DD-PBE0": -1.46, "r²SCAN": -1.47, "PBEsol": -1.39, "PBEsol on the mesh": -1.59}, "principal_values_in_HSE06_MHz": [-15.0, -10.9, -10.5], "axis_of_b_in_HSE06": "0.65 -0.53 -0.55"}, {"nucleus": "²⁹Si", "count": 4, "place_Å": "4.05 -1.33 1.56", "from_the_nearest_atom_with_the_most_spin_Å": 4.95, "neighbours": "4 Si at 2.36 to 2.37 Å", "spin_on_each_atom": {"HSE06": 0.001, "DD-PBE0": 0.002, "r²SCAN": 0.002, "PBEsol": 0.003, "PBEsol on the mesh": 0.003}, "spin_in_its_sphere_in_HSE06": {"s": 0.001}, "isotropic_a_MHz": {"HSE06": -4.85, "DD-PBE0": -5.95, "r²SCAN": -5.93, "PBEsol": -7.44, "PBEsol on the mesh": -8.65}, "axial_b_MHz": {"HSE06": -0.21, "DD-PBE0": -0.25, "r²SCAN": -0.24, "PBEsol": -0.37, "PBEsol on the mesh": -0.26}, "principal_values_in_HSE06_MHz": [-5.27, -4.73, -4.56], "axis_of_b_in_HSE06": "0.93 0.00 0.36"}, {"nucleus": "²⁹Si", "count": 4, "caution": "Some of these results are doubtful; see the notes after them.", "place_Å": "1.36 -6.82 -6.61", "from_the_nearest_atom_with_the_most_spin_Å": 8.95, "neighbours": "4 Si at 2.35 to 2.36 Å", "spin_on_each_atom": {"HSE06": 0.003, "DD-PBE0": 0.003, "r²SCAN": 0.003, "PBEsol": 0.003, "PBEsol on the mesh": 0.004}, "isotropic_a_MHz": {"HSE06": -4.39, "DD-PBE0": -5.18, "r²SCAN": -5.03, "PBEsol": -5.98, "PBEsol on the mesh": -2.48}, "axial_b_MHz": {"HSE06": -0.22, "DD-PBE0": -0.23, "r²SCAN": -0.24, "PBEsol": -0.21, "PBEsol on the mesh": -0.36}, "principal_values_in_HSE06_MHz": [-4.83, -4.25, -4.1], "axis_of_b_in_HSE06": "0.70 -0.50 -0.51", "notes_on_the_results": {"caution": ["Between the one k-point and the mesh, PBEsol differs by over a third in this shell's largest hyperfine coupling, so every method is rough there."]}}], "agreement_between_methods": {"about": "Each is against HSE06. The overlap is 1 − Σ|s − s′|/Σ(|s| + |s′|) over all atoms, and is 1 where their spins are the same. The counts and the mean are over the shells above that have a principal value of 5 MHz or more in HSE06, and the mean is of the changes' sizes, in the principal value whose axis lies nearest to that of HSE06's largest.", "DD-PBE0": {"overlap_of_the_atoms'_spins": 0.93, "shells_with_the_same_sign_of_a": "7 of 7", "same_strongest_shell": true, "mean_change_in_the_largest_principal_value_percent": 13}, "r²SCAN": {"overlap_of_the_atoms'_spins": 0.97, "shells_with_the_same_sign_of_a": "7 of 7", "same_strongest_shell": true, "mean_change_in_the_largest_principal_value_percent": 14}, "PBEsol": {"overlap_of_the_atoms'_spins": 0.82, "shells_with_the_same_sign_of_a": "7 of 7", "same_strongest_shell": true, "mean_change_in_the_largest_principal_value_percent": 30}}, "host_crystal": {"space_group": "Fd-3m", "primitive_cell_Å": ["0.0000 2.7221 -2.7221", "-2.7221 -2.7221 0.0000", "0.0000 2.7221 2.7221"], "supercell_matrix": [[-3, -6, -3], [-3, 0, 3], [-3, 0, -3]], "nearest_image_Å": 16.3}, "run_times": ["a rough start in PBEsol or PBEsol+U, an HSE06 relaxation, and the couplings in HSE06 and then in the three other methods, and in PBEsol on a mesh, in VASP (217 atoms): 5,501 s on 32 vCPUs (AMD EPYC)."]}